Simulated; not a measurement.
{"material": "amorphous Si₀.₇Al₀.₃O₁.₁₃N₀.₄₈ on GaN", "family": "amorphous insulators on GaN and silicon carbide", "design": {"channel": "GaN", "host": "Si", "guest": "Al", "share": 0.3, "nitrogen": 0.3}, "what": "one periodic stack of amorphous Si₀.₇Al₀.₃O₁.₁₃N₀.₄₈ and GaN(0001), with two interfaces", "formula": "Al15Ga120H18N147O61Si35", "method": "Quenched from the melt with the learned potential PET-MAD, and partly relaxed in r²SCAN with the channel's inner planes held. The barriers use this stack's line-up, HSE06 edges for the channel, and dielectric-dependent PBE0 edges for the vibrating glass. The channel is two mirrored halves, whose backs are capped with hydrogen and face each other across a gap.", "check_against_measurements": {"summary": "Barriers for holes were compared with 18 photoemission values from three groups, mostly of simple oxides on GaN. A change of insulator within one group's values was 0.63 eV off, against 1.03 eV for predicting no change, but among the metal oxides alone it was hardly better than predicting no change. Barriers for electrons failed the same check (1.6 eV off, no better than no change), and oxynitrides, the interface's own dipole and the other properties are unchecked.", "properties": {"barrier for holes": {"bar": "missed, with an error in a change of 0.63 eV, where 0.5 was allowed and predicting no change gives 1.03", "least_change_taken_as_resolved": "0.65 eV"}}, "failed": {"barrier for electrons": "an error in a change of 1.63 eV, against a bar of 0.50 and 1.60 for predicting no change"}}, "known_limit": "Against 12 measured cases on GaN and SiC, ten of this method's conduction edges were within about 0.8 eV, as often high as low. MgO's was about 3 eV too low, and that of an oxide of Al and Ti 1.5 eV too high. So a change in the barrier for electrons between insulators was no better than predicting none.", "caveats": ["By our own rule, a cell is partly crystallised if its cations' strongest Bragg peak is over half a perfect crystal's. Glassy ones have 0.15 to 0.4 of it, and some lie between.", "The hybrid's gaps of these glasses can miss those of real films by about 2 eV either way. Silica's is 9.9 eV against a measured 8.9 (Afanas'ev and Stesmans, 2000), and MgO's barriers on GaN are 2.3 eV for holes and 0.1 for electrons, against a measured 1.2 and 2.8 (Supardan and colleagues, 2019)."], "against_photoemission": "This very pair wasn't compared. In the check's SiO₂ on GaN, the barrier for holes is within 0.1 eV of the median of 2 series of measurements (whose values span 1.2 eV). Nitrogen moves the valence edge, and this design may miss by another amount.", "quench_ps": 13.8, "partly_crystallised": false, "strongest_bragg_peak_of_the_cations": 0.155, "barriers_ev": {"electrons": 2.526, "holes": 0.921}, "r2scan_gap_at_one_k_point_ev": 1.562, "largest_force_left_ev_angstrom": 0.112, "structure_from_learned_potential": {"lattice_angstrom": [[9.567, 5.524, 0.0], [-9.567, 5.524, 0.0], [0.0, 0.0, 47.344]], "sites_fractional": [["Ga", 0.999, 0.4934, 0.5924], ["Ga", 0.1737, 0.8359, 0.5909], ["Ga", 0.0074, 0.0046, 0.5934], ["Ga", 0.1666, 0.3269, 0.5925], ["Ga", 0.3393, 0.6616, 0.5929], ["Ga", 0.339, 0.1626, 0.5921], ["Ga", 0.5028, 0.4906, 0.5909], ["Ga", 0.666, 0.824, 0.5882], ["Ga", 0.5027, 0.9956, 0.5916], ["Ga", 0.6716, 0.3314, 0.5912], ["Ga", 0.8432, 0.6767, 0.5939], ["Ga", 0.8317, 0.1624, 0.5955], ["N", 0.1698, 0.6635, 0.5812], ["N", 0.3375, 0.9963, 0.5775], ["N", 0.1748, 0.1681, 0.5786], ["N", 0.3357, 0.495, 0.5793], ["N", 0.4994, 0.8264, 0.5777], ["N", 0.5052, 0.3272, 0.5772], ["N", 0.6701, 0.6588, 0.5783], ["N", 0.8349, 0.9976, 0.5798], ["N", 0.6701, 0.1644, 0.579], ["N", 0.8381, 0.5042, 0.5806], ["N", 0.0095, 0.8379, 0.5782], ["N", 0.9974, 0.3266, 0.5791], ["Ga", 0.1672, 0.6664, 0.5382], ["Ga", 0.3338, 0.0001, 0.5371], ["Ga", 0.168, 0.1669, 0.5377], ["Ga", 0.3334, 0.499, 0.5378], ["Ga", 0.4991, 0.8324, 0.5369], ["Ga", 0.5003, 0.332, 0.5369], ["Ga", 0.6674, 0.6648, 0.5372], ["Ga", 0.8348, 0.0013, 0.5381], ["Ga", 0.6676, 0.1664, 0.5378], ["Ga", 0.8339, 0.5012, 0.5382], ["Ga", 0.0011, 0.8343, 0.5375], ["Ga", 0.9991, 0.3316, 0.538], ["N", 0.0, 0.5, 0.5243], ["N", 0.1667, 0.8333, 0.5243], ["N", 0.0, 0.0, 0.5243], ["N", 0.1667, 0.3333, 0.5243], ["N", 0.3333, 0.6667, 0.5243], ["N", 0.3333, 0.1667, 0.5243], ["N", 0.5, 0.5, 0.5243], ["N", 0.6667, 0.8333, 0.5243], ["N", 0.5, 0.0, 0.5243], ["N", 0.6667, 0.3333, 0.5243], ["N", 0.8333, 0.6667, 0.5243], ["N", 0.8333, 0.1667, 0.5243], ["Ga", 0.0, 0.5, 0.4829], ["Ga", 0.1667, 0.8333, 0.4829], ["Ga", 0.0, 0.0, 0.4829], ["Ga", 0.1667, 0.3333, 0.4829], ["Ga", 0.3333, 0.6667, 0.4829], ["Ga", 0.3333, 0.1667, 0.4829], ["Ga", 0.5, 0.5, 0.4829], ["Ga", 0.6667, 0.8333, 0.4829], ["Ga", 0.5, 0.0, 0.4829], ["Ga", 0.6667, 0.3333, 0.4829], ["Ga", 0.8333, 0.6667, 0.4829], ["Ga", 0.8333, 0.1667, 0.4829], ["N", 0.1667, 0.6667, 0.4694], ["N", 0.3333, 1.0, 0.4694], ["N", 0.1667, 0.1667, 0.4694], ["N", 0.3333, 0.5, 0.4694], ["N", 0.5, 0.8333, 0.4694], ["N", 0.5, 0.3333, 0.4694], ["N", 0.6667, 0.6667, 0.4694], ["N", 0.8333, 1.0, 0.4694], ["N", 0.6667, 0.1667, 0.4694], ["N", 0.8333, 0.5, 0.4694], ["N", 0.0, 0.8333, 0.4694], ["N", 1.0, 0.3333, 0.4694], ["Ga", 0.1667, 0.6667, 0.4281], ["Ga", 0.3333, 1.0, 0.4281], ["Ga", 0.1667, 0.1667, 0.4281], ["Ga", 0.3333, 0.5, 0.4281], ["Ga", 0.5, 0.8333, 0.4281], ["Ga", 0.5, 0.3333, 0.4281], ["Ga", 0.6667, 0.6667, 0.4281], ["Ga", 0.8333, 1.0, 0.4281], ["Ga", 0.6667, 0.1667, 0.4281], ["Ga", 0.8333, 0.5, 0.4281], ["Ga", 0.0, 0.8333, 0.4281], ["Ga", 1.0, 0.3333, 0.4281], ["N", 0.0, 0.5, 0.4145], ["N", 0.1667, 0.8333, 0.4145], ["N", 0.0, 0.0, 0.4145], ["N", 0.1667, 0.3333, 0.4145], ["N", 0.3333, 0.6667, 0.4145], ["N", 0.3333, 0.1667, 0.4145], ["N", 0.5, 0.5, 0.4145], ["N", 0.6667, 0.8333, 0.4145], ["N", 0.5, 0.0, 0.4145], ["N", 0.6667, 0.3333, 0.4145], ["N", 0.8333, 0.6667, 0.4145], ["N", 0.8333, 0.1667, 0.4145], ["Ga", 0.0, 0.5, 0.3732], ["Ga", 0.1667, 0.8333, 0.3732], ["Ga", 0.0, 0.0, 0.3732], ["Ga", 0.1667, 0.3333, 0.3732], ["Ga", 0.3333, 0.6667, 0.3732], ["Ga", 0.3333, 0.1667, 0.3732], ["Ga", 0.5, 0.5, 0.3732], ["Ga", 0.6667, 0.8333, 0.3732], ["Ga", 0.5, 0.0, 0.3732], ["Ga", 0.6667, 0.3333, 0.3732], ["Ga", 0.8333, 0.6667, 0.3732], ["Ga", 0.8333, 0.1667, 0.3732], ["N", 0.1667, 0.6667, 0.3597], ["N", 0.3333, 1.0, 0.3597], ["N", 0.1667, 0.1667, 0.3597], ["N", 0.3333, 0.5, 0.3597], ["N", 0.5, 0.8333, 0.3597], ["N", 0.5, 0.3333, 0.3597], ["N", 0.6667, 0.6667, 0.3597], ["N", 0.8333, 1.0, 0.3597], ["N", 0.6667, 0.1667, 0.3597], ["N", 0.8333, 0.5, 0.3597], ["N", 0.0, 0.8333, 0.3597], ["N", 1.0, 0.3333, 0.3597], ["H", 0.3333, 1.0, 0.3381], ["H", 0.1667, 0.1667, 0.3381], ["H", 0.3333, 0.5, 0.3381], ["H", 0.5, 0.8333, 0.3381], ["H", 0.6667, 0.6667, 0.3381], ["H", 0.6667, 0.1667, 0.3381], ["H", 0.8333, 0.5, 0.3381], ["H", 0.0, 0.8333, 0.3381], ["H", 1.0, 0.3333, 0.3381], ["Ga", 0.9993, 0.4988, 0.0045], ["Ga", 0.1705, 0.8361, 0.9988], ["Ga", 0.0038, 0.0009, 0.0032], ["Ga", 0.1639, 0.3338, 0.0004], ["Ga", 0.3272, 0.6605, 0.9969], ["Ga", 0.3343, 0.1663, 0.0013], ["Ga", 0.4931, 0.4965, 0.9981], ["Ga", 0.6713, 0.8315, 0.001], ["Ga", 0.509, 0.0076, 0.9962], ["Ga", 0.6649, 0.3301, 0.9997], ["Ga", 0.8362, 0.6643, 0.0031], ["Ga", 0.835, 0.1621, 0.0005], ["N", 0.1674, 0.6698, 0.0137], ["N", 0.3398, 0.9996, 0.013], ["N", 0.1669, 0.1693, 0.0145], ["N", 0.3311, 0.4999, 0.0136], ["N", 0.4998, 0.8317, 0.0095], ["N", 0.5, 0.3343, 0.0132], ["N", 0.6667, 0.6629, 0.0134], ["N", 0.8343, 0.9956, 0.0153], ["N", 0.6707, 0.1666, 0.0138], ["N", 0.8311, 0.4973, 0.015], ["N", 0.0018, 0.8323, 0.014], ["N", 0.9965, 0.3301, 0.0149], ["Ga", 0.1681, 0.6684, 0.0548], ["Ga", 0.335, 0.9998, 0.0542], ["Ga", 0.1673, 0.168, 0.0554], ["Ga", 0.3334, 0.5005, 0.0544], ["Ga", 0.4991, 0.8334, 0.0532], ["Ga", 0.5004, 0.3342, 0.0544], ["Ga", 0.6658, 0.6657, 0.0548], ["Ga", 0.8332, 0.9995, 0.0558], ["Ga", 0.6669, 0.1663, 0.0545], ["Ga", 0.8322, 0.4988, 0.0558], ["Ga", 0.0009, 0.8331, 0.0554], ["Ga", 0.9994, 0.3319, 0.0556], ["N", 0.0, 0.5, 0.0684], ["N", 0.1667, 0.8333, 0.0684], ["N", 0.0, 0.0, 0.0684], ["N", 0.1667, 0.3333, 0.0684], ["N", 0.3333, 0.6667, 0.0684], ["N", 0.3333, 0.1667, 0.0684], ["N", 0.5, 0.5, 0.0684], ["N", 0.6667, 0.8333, 0.0684], ["N", 0.5, 0.0, 0.0684], ["N", 0.6667, 0.3333, 0.0684], ["N", 0.8333, 0.6667, 0.0684], ["N", 0.8333, 0.1667, 0.0684], ["Ga", 0.0, 0.5, 0.1097], ["Ga", 0.1667, 0.8333, 0.1097], ["Ga", 0.0, 0.0, 0.1097], ["Ga", 0.1667, 0.3333, 0.1097], ["Ga", 0.3333, 0.6667, 0.1097], ["Ga", 0.3333, 0.1667, 0.1097], ["Ga", 0.5, 0.5, 0.1097], ["Ga", 0.6667, 0.8333, 0.1097], ["Ga", 0.5, 0.0, 0.1097], ["Ga", 0.6667, 0.3333, 0.1097], ["Ga", 0.8333, 0.6667, 0.1097], ["Ga", 0.8333, 0.1667, 0.1097], ["N", 0.1667, 0.6667, 0.1232], ["N", 0.3333, 1.0, 0.1232], ["N", 0.1667, 0.1667, 0.1232], ["N", 0.3333, 0.5, 0.1232], ["N", 0.5, 0.8333, 0.1232], ["N", 0.5, 0.3333, 0.1232], ["N", 0.6667, 0.6667, 0.1232], ["N", 0.8333, 1.0, 0.1232], ["N", 0.6667, 0.1667, 0.1232], ["N", 0.8333, 0.5, 0.1232], ["N", 0.0, 0.8333, 0.1232], ["N", 1.0, 0.3333, 0.1232], ["Ga", 0.1667, 0.6667, 0.1646], ["Ga", 0.3333, 1.0, 0.1646], ["Ga", 0.1667, 0.1667, 0.1646], ["Ga", 0.3333, 0.5, 0.1646], ["Ga", 0.5, 0.8333, 0.1646], ["Ga", 0.5, 0.3333, 0.1646], ["Ga", 0.6667, 0.6667, 0.1646], ["Ga", 0.8333, 1.0, 0.1646], ["Ga", 0.6667, 0.1667, 0.1646], ["Ga", 0.8333, 0.5, 0.1646], ["Ga", 0.0, 0.8333, 0.1646], ["Ga", 1.0, 0.3333, 0.1646], ["N", 0.0, 0.5, 0.1781], ["N", 0.1667, 0.8333, 0.1781], ["N", 0.0, 0.0, 0.1781], ["N", 0.1667, 0.3333, 0.1781], ["N", 0.3333, 0.6667, 0.1781], ["N", 0.3333, 0.1667, 0.1781], ["N", 0.5, 0.5, 0.1781], ["N", 0.6667, 0.8333, 0.1781], ["N", 0.5, 0.0, 0.1781], ["N", 0.6667, 0.3333, 0.1781], ["N", 0.8333, 0.6667, 0.1781], ["N", 0.8333, 0.1667, 0.1781], ["Ga", 0.0, 0.5, 0.2194], ["Ga", 0.1667, 0.8333, 0.2194], ["Ga", 0.0, 0.0, 0.2194], ["Ga", 0.1667, 0.3333, 0.2194], ["Ga", 0.3333, 0.6667, 0.2194], ["Ga", 0.3333, 0.1667, 0.2194], ["Ga", 0.5, 0.5, 0.2194], ["Ga", 0.6667, 0.8333, 0.2194], ["Ga", 0.5, 0.0, 0.2194], ["Ga", 0.6667, 0.3333, 0.2194], ["Ga", 0.8333, 0.6667, 0.2194], ["Ga", 0.8333, 0.1667, 0.2194], ["N", 0.1667, 0.6667, 0.2329], ["N", 0.3333, 1.0, 0.2329], ["N", 0.1667, 0.1667, 0.2329], ["N", 0.3333, 0.5, 0.2329], ["N", 0.5, 0.8333, 0.2329], ["N", 0.5, 0.3333, 0.2329], ["N", 0.6667, 0.6667, 0.2329], ["N", 0.8333, 1.0, 0.2329], ["N", 0.6667, 0.1667, 0.2329], ["N", 0.8333, 0.5, 0.2329], ["N", 0.0, 0.8333, 0.2329], ["N", 1.0, 0.3333, 0.2329], ["H", 0.3333, 1.0, 0.2545], ["H", 0.1667, 0.1667, 0.2545], ["H", 0.3333, 0.5, 0.2545], ["H", 0.5, 0.8333, 0.2545], ["H", 0.6667, 0.6667, 0.2545], ["H", 0.6667, 0.1667, 0.2545], ["H", 0.8333, 0.5, 0.2545], ["H", 0.0, 0.8333, 0.2545], ["H", 1.0, 0.3333, 0.2545], ["Si", 0.851, 0.9772, 0.8813], ["Al", 0.3788, 0.3692, 0.7763], ["O", 0.3915, 0.3906, 0.8134], ["Si", 0.4369, 0.136, 0.7612], ["N", 0.1877, 0.5167, 0.6771], ["N", 0.4859, 0.9616, 0.6307], ["Al", 0.64, 0.9523, 0.6447], ["Si", 0.5141, 0.1893, 0.6951], ["O", 0.1471, 0.3148, 0.7249], ["O", 0.3818, 0.5732, 0.9097], ["N", 0.0389, 0.6505, 0.7796], ["O", 0.4872, 0.193, 0.7288], ["O", 0.9215, 0.4257, 0.6872], ["Si", 0.8122, 0.3221, 0.7124], ["Si", 0.9051, 0.3695, 0.9066], ["O", 0.9838, 0.4957, 0.9639], ["Si", 0.3715, 0.0068, 0.6443], ["Si", 0.4554, 0.5009, 0.9265], ["N", 0.6899, 0.3441, 0.9603], ["O", 0.2625, 0.6905, 0.8746], ["O", 0.0361, 0.8698, 0.6777], ["Al", 0.6898, 0.6375, 0.8799], ["Si", 0.7457, 0.7675, 0.6479], ["O", 0.8708, 0.2247, 0.7267], ["N", 0.5104, 0.5452, 0.9604], ["O", 0.3129, 0.4699, 0.7628], ["O", 0.5747, 0.1881, 0.7806], ["O", 0.33, 0.1761, 0.8674], ["O", 0.0181, 0.005, 0.9608], ["O", 0.8664, 0.3766, 0.7849], ["O", 0.305, 0.5995, 0.6325], ["N", 0.0817, 0.4484, 0.9145], ["O", 0.6823, 0.629, 0.6665], ["N", 0.3913, 0.158, 0.6303], ["Al", 0.6992, 0.251, 0.8075], ["O", 0.5193, 0.1795, 0.9147], ["Al", 0.7929, 0.2957, 0.6555], ["O", 0.1866, 0.002, 0.7219], ["N", 0.2927, 0.1761, 0.7685], ["N", 0.7282, 0.0233, 0.8695], ["Si", 0.0976, 0.8461, 0.7071], ["N", 0.5611, 0.4418, 0.7669], ["Si", 0.3646, 0.8591, 0.6965], ["O", 0.1339, 0.3262, 0.6312], ["Si", 0.395, 0.471, 0.8415], ["O", 0.8531, 0.1152, 0.9641], ["N", 0.3332, 0.7102, 0.7869], ["Si", 0.174, 0.0133, 0.9493], ["Si", 0.5602, 0.5052, 0.685], ["O", 0.2586, 0.629, 0.9602], ["O", 0.3477, 0.9693, 0.7636], ["N", 0.0815, 0.5009, 0.7403], ["N", 0.0399, 0.0342, 0.6326], ["O", 0.1567, 0.869, 0.9613], ["Si", 0.8667, 0.1819, 0.8577], ["O", 0.9767, 0.7562, 0.7295], ["O", 0.2566, 0.3906, 0.8616], ["Al", 0.9337, 0.0892, 0.6526], ["Al", 0.3673, 0.8296, 0.7583], ["Al", 0.1693, 0.1979, 0.8571], ["O", 0.867, 0.4921, 0.9167], ["O", 0.1934, 0.7609, 0.8269], ["Al", 0.5618, 0.9503, 0.8532], ["O", 0.1352, 0.355, 0.9632], ["N", 0.9883, 0.1324, 0.8682], ["Si", 0.8366, 0.4885, 0.9501], ["Si", 0.9929, 0.1851, 0.7178], ["O", 0.3948, 0.3471, 0.9152], ["Si", 0.5148, 0.3168, 0.6419], ["Al", 0.979, 0.7667, 0.7666], ["Si", 0.4203, 0.1267, 0.8459], ["O", 0.8265, 0.6294, 0.9607], ["N", 0.8775, 0.7578, 0.6306], ["N", 0.3985, 0.0193, 0.6809], ["Al", 0.0936, 0.5592, 0.7024], ["N", 0.187, 0.7581, 0.7007], ["Si", 0.3562, 0.6176, 0.6681], ["O", 0.3006, 0.1507, 0.9638], ["Al", 0.3677, 0.1834, 0.9074], ["Si", 0.6301, 0.1955, 0.9388], ["Si", 0.2007, 0.0722, 0.8002], ["Si", 0.1662, 0.6535, 0.8017], ["Si", 0.9512, 0.5007, 0.7597], ["O", 0.9866, 0.1614, 0.685], ["N", 0.6811, 0.2251, 0.6893], ["O", 0.5046, 0.4446, 0.6282], ["O", 0.5591, 0.0576, 0.9591], ["Si", 0.0385, 0.8891, 0.6439], ["O", 0.4127, 0.622, 0.8349], ["O", 0.9965, 0.4644, 0.6323], ["N", 0.8456, 0.22, 0.823], ["N", 0.5911, 0.2723, 0.8382], ["Si", 0.1359, 0.4619, 0.6439], ["O", 0.5422, 0.4985, 0.8583], ["O", 0.4319, 0.7849, 0.6749], ["Al", 0.6887, 0.6635, 0.95], ["O", 0.3283, 0.0694, 0.8167], ["O", 0.5814, 0.6835, 0.7924], ["Si", 0.128, 0.484, 0.9492], ["N", 0.8274, 0.8174, 0.8723], ["O", 0.0544, 0.301, 0.7781], ["O", 0.8937, 0.3266, 0.8736], ["O", 0.706, 0.5397, 0.8151], ["O", 0.1994, 0.0443, 0.9163], ["O", 0.9994, 0.0672, 0.7379], ["O", 0.1898, 0.8857, 0.633], ["O", 0.6342, 0.5394, 0.7154], ["Si", 0.2473, 0.8128, 0.8593], ["O", 0.0995, 0.492, 0.8144], ["Si", 0.1316, 0.0512, 0.7491], ["Si", 0.6927, 0.5046, 0.7431], ["O", 0.1158, 0.8259, 0.8709], ["N", 0.0753, 0.9457, 0.7788], ["Si", 0.1561, 0.4065, 0.7522], ["N", 0.8043, 0.1416, 0.6367], ["N", 0.4097, 0.9727, 0.8586], ["O", 0.7758, 0.9156, 0.664], ["O", 0.628, 0.7877, 0.6274], ["O", 0.7794, 0.2316, 0.9224], ["N", 0.7942, 0.559, 0.8663], ["Si", 0.9769, 0.3394, 0.8028], ["Al", 0.9391, 0.7399, 0.8669], ["Al", 0.2348, 0.5366, 0.8907], ["N", 0.8066, 0.4429, 0.7369], ["O", 0.6763, 0.3345, 0.633], ["O", 0.6309, 0.6101, 0.9146], ["O", 0.5569, 0.8795, 0.8204], ["N", 0.5087, 0.3312, 0.6778], ["O", 0.438, 0.5447, 0.6809], ["Si", 0.8689, 0.9959, 0.9493], ["O", 0.4423, 0.8589, 0.7256], ["O", 0.8584, 0.9811, 0.9162], ["Si", 0.6474, 0.5824, 0.7883], ["Si", 0.4708, 0.7251, 0.8073], ["Si", 0.664, 0.4506, 0.8449], ["O", 0.143, 0.1409, 0.822], ["O", 0.7464, 0.838, 0.962], ["O", 0.7853, 0.6534, 0.7655]]}, "structure_after_r2scan": {"lattice_angstrom": [[9.567, 5.524, 0.0], [-9.567, 5.524, 0.0], [0.0, 0.0, 47.344]], "sites_fractional": [["Ga", 0.9995, 0.4969, 0.5923], ["Ga", 0.1716, 0.8381, 0.5913], ["Ga", 0.0054, 0.0076, 0.5937], ["Ga", 0.1647, 0.3297, 0.5929], ["Ga", 0.3382, 0.6645, 0.5929], ["Ga", 0.338, 0.1653, 0.5921], ["Ga", 0.5012, 0.4932, 0.5909], ["Ga", 0.6647, 0.8262, 0.5886], ["Ga", 0.4999, 0.9975, 0.592], ["Ga", 0.6703, 0.3337, 0.5918], ["Ga", 0.8414, 0.6786, 0.5942], ["Ga", 0.8287, 0.1641, 0.596], ["N", 0.17, 0.6672, 0.5808], ["N", 0.3355, 0.9985, 0.5776], ["N", 0.1734, 0.1706, 0.5789], ["N", 0.3343, 0.4974, 0.5793], ["N", 0.4988, 0.8292, 0.5779], ["N", 0.5045, 0.3297, 0.5773], ["N", 0.6688, 0.6613, 0.5784], ["N", 0.833, 0.9998, 0.5799], ["N", 0.668, 0.1665, 0.5793], ["N", 0.8367, 0.5058, 0.5806], ["N", 0.0077, 0.84, 0.5784], ["N", 0.9955, 0.3281, 0.5792], ["Ga", 0.1674, 0.6671, 0.5382], ["Ga", 0.3337, 0.0002, 0.5372], ["Ga", 0.1678, 0.1674, 0.538], ["Ga", 0.333, 0.4992, 0.5379], ["Ga", 0.499, 0.8328, 0.5371], ["Ga", 0.5004, 0.3323, 0.5371], ["Ga", 0.6673, 0.6652, 0.5374], ["Ga", 0.8345, 0.0016, 0.5383], ["Ga", 0.6675, 0.1668, 0.5381], ["Ga", 0.8336, 0.5013, 0.5384], ["Ga", 0.001, 0.8346, 0.5377], ["Ga", 0.9987, 0.3315, 0.5382], ["N", 0.0, 0.5, 0.5243], ["N", 0.1667, 0.8333, 0.5243], ["N", 0.0, 0.0, 0.5243], ["N", 0.1667, 0.3333, 0.5243], ["N", 0.3333, 0.6667, 0.5243], ["N", 0.3333, 0.1667, 0.5243], ["N", 0.5, 0.5, 0.5243], ["N", 0.6667, 0.8333, 0.5243], ["N", 0.5, 0.0, 0.5243], ["N", 0.6667, 0.3333, 0.5243], ["N", 0.8333, 0.6667, 0.5243], ["N", 0.8333, 0.1667, 0.5243], ["Ga", 0.0, 0.5, 0.4829], ["Ga", 0.1667, 0.8333, 0.4829], ["Ga", 0.0, 0.0, 0.4829], ["Ga", 0.1667, 0.3333, 0.4829], ["Ga", 0.3333, 0.6667, 0.4829], ["Ga", 0.3333, 0.1667, 0.4829], ["Ga", 0.5, 0.5, 0.4829], ["Ga", 0.6667, 0.8333, 0.4829], ["Ga", 0.5, 0.0, 0.4829], ["Ga", 0.6667, 0.3333, 0.4829], ["Ga", 0.8333, 0.6667, 0.4829], ["Ga", 0.8333, 0.1667, 0.4829], ["N", 0.1667, 0.6667, 0.4694], ["N", 0.3333, 1.0, 0.4694], ["N", 0.1667, 0.1667, 0.4694], ["N", 0.3333, 0.5, 0.4694], ["N", 0.5, 0.8333, 0.4694], ["N", 0.5, 0.3333, 0.4694], ["N", 0.6667, 0.6667, 0.4694], ["N", 0.8333, 1.0, 0.4694], ["N", 0.6667, 0.1667, 0.4694], ["N", 0.8333, 0.5, 0.4694], ["N", 0.0, 0.8333, 0.4694], ["N", 1.0, 0.3333, 0.4694], ["Ga", 0.1667, 0.6667, 0.4281], ["Ga", 0.3333, 1.0, 0.4281], ["Ga", 0.1667, 0.1667, 0.4281], ["Ga", 0.3333, 0.5, 0.4281], ["Ga", 0.5, 0.8333, 0.4281], ["Ga", 0.5, 0.3333, 0.4281], ["Ga", 0.6667, 0.6667, 0.4281], ["Ga", 0.8333, 1.0, 0.4281], ["Ga", 0.6667, 0.1667, 0.4281], ["Ga", 0.8333, 0.5, 0.4281], ["Ga", 0.0, 0.8333, 0.4281], ["Ga", 1.0, 0.3333, 0.4281], ["N", 0.0, 0.5, 0.4145], ["N", 0.1667, 0.8333, 0.4145], ["N", 0.0, 0.0, 0.4145], ["N", 0.1667, 0.3333, 0.4145], ["N", 0.3333, 0.6667, 0.4145], ["N", 0.3333, 0.1667, 0.4145], ["N", 0.5, 0.5, 0.4145], ["N", 0.6667, 0.8333, 0.4145], ["N", 0.5, 0.0, 0.4145], ["N", 0.6667, 0.3333, 0.4145], ["N", 0.8333, 0.6667, 0.4145], ["N", 0.8333, 0.1667, 0.4145], ["Ga", 0.0, 0.5, 0.3732], ["Ga", 0.1667, 0.8333, 0.3732], ["Ga", 0.0, 0.0, 0.3732], ["Ga", 0.1667, 0.3333, 0.3732], ["Ga", 0.3333, 0.6667, 0.3732], ["Ga", 0.3333, 0.1667, 0.3732], ["Ga", 0.5, 0.5, 0.3732], ["Ga", 0.6667, 0.8333, 0.3732], ["Ga", 0.5, 0.0, 0.3732], ["Ga", 0.6667, 0.3333, 0.3732], ["Ga", 0.8333, 0.6667, 0.3732], ["Ga", 0.8333, 0.1667, 0.3732], ["N", 0.1667, 0.6667, 0.3597], ["N", 0.3333, 1.0, 0.3597], ["N", 0.1667, 0.1667, 0.3597], ["N", 0.3333, 0.5, 0.3597], ["N", 0.5, 0.8333, 0.3597], ["N", 0.5, 0.3333, 0.3597], ["N", 0.6667, 0.6667, 0.3597], ["N", 0.8333, 1.0, 0.3597], ["N", 0.6667, 0.1667, 0.3597], ["N", 0.8333, 0.5, 0.3597], ["N", 0.0, 0.8333, 0.3597], ["N", 1.0, 0.3333, 0.3597], ["H", 0.3333, 1.0, 0.3381], ["H", 0.1667, 0.1667, 0.3381], ["H", 0.3333, 0.5, 0.3381], ["H", 0.5, 0.8333, 0.3381], ["H", 0.6667, 0.6667, 0.3381], ["H", 0.6667, 0.1667, 0.3381], ["H", 0.8333, 0.5, 0.3381], ["H", 0.0, 0.8333, 0.3381], ["H", 1.0, 0.3333, 0.3381], ["Ga", 0.9977, 0.5001, 0.0042], ["Ga", 0.1685, 0.8374, 0.9987], ["Ga", 0.0016, 0.0018, 0.0029], ["Ga", 0.1622, 0.3352, 0.0], ["Ga", 0.3248, 0.6611, 0.9967], ["Ga", 0.3321, 0.1673, 0.0013], ["Ga", 0.4913, 0.4979, 0.9981], ["Ga", 0.6694, 0.8326, 0.0009], ["Ga", 0.507, 0.0092, 0.9961], ["Ga", 0.6632, 0.3309, 0.9997], ["Ga", 0.8342, 0.6653, 0.0028], ["Ga", 0.8333, 0.1634, 0.0007], ["N", 0.1654, 0.6711, 0.0137], ["N", 0.3379, 0.0006, 0.0129], ["N", 0.1645, 0.1702, 0.0144], ["N", 0.3292, 0.501, 0.0136], ["N", 0.4982, 0.8329, 0.0094], ["N", 0.4981, 0.3351, 0.0132], ["N", 0.6654, 0.6643, 0.0134], ["N", 0.8329, 0.9965, 0.0153], ["N", 0.6692, 0.1675, 0.0138], ["N", 0.8299, 0.4988, 0.0149], ["N", 0.9997, 0.8335, 0.0139], ["N", 0.9951, 0.3316, 0.0148], ["Ga", 0.1679, 0.6685, 0.0547], ["Ga", 0.3348, 0.9999, 0.0541], ["Ga", 0.1669, 0.1682, 0.0552], ["Ga", 0.3329, 0.5005, 0.0543], ["Ga", 0.4987, 0.8335, 0.0531], ["Ga", 0.5, 0.3342, 0.0544], ["Ga", 0.6657, 0.6659, 0.0547], ["Ga", 0.8331, 0.9997, 0.0557], ["Ga", 0.6667, 0.1665, 0.0545], ["Ga", 0.8321, 0.499, 0.0557], ["Ga", 0.0007, 0.8333, 0.0552], ["Ga", 0.9994, 0.3322, 0.0554], ["N", 0.0, 0.5, 0.0684], ["N", 0.1667, 0.8333, 0.0684], ["N", 0.0, 0.0, 0.0684], ["N", 0.1667, 0.3333, 0.0684], ["N", 0.3333, 0.6667, 0.0684], ["N", 0.3333, 0.1667, 0.0684], ["N", 0.5, 0.5, 0.0684], ["N", 0.6667, 0.8333, 0.0684], ["N", 0.5, 0.0, 0.0684], ["N", 0.6667, 0.3333, 0.0684], ["N", 0.8333, 0.6667, 0.0684], ["N", 0.8333, 0.1667, 0.0684], ["Ga", 0.0, 0.5, 0.1097], ["Ga", 0.1667, 0.8333, 0.1097], ["Ga", 0.0, 0.0, 0.1097], ["Ga", 0.1667, 0.3333, 0.1097], ["Ga", 0.3333, 0.6667, 0.1097], ["Ga", 0.3333, 0.1667, 0.1097], ["Ga", 0.5, 0.5, 0.1097], ["Ga", 0.6667, 0.8333, 0.1097], ["Ga", 0.5, 0.0, 0.1097], ["Ga", 0.6667, 0.3333, 0.1097], ["Ga", 0.8333, 0.6667, 0.1097], ["Ga", 0.8333, 0.1667, 0.1097], ["N", 0.1667, 0.6667, 0.1232], ["N", 0.3333, 1.0, 0.1232], ["N", 0.1667, 0.1667, 0.1232], ["N", 0.3333, 0.5, 0.1232], ["N", 0.5, 0.8333, 0.1232], ["N", 0.5, 0.3333, 0.1232], ["N", 0.6667, 0.6667, 0.1232], ["N", 0.8333, 1.0, 0.1232], ["N", 0.6667, 0.1667, 0.1232], ["N", 0.8333, 0.5, 0.1232], ["N", 0.0, 0.8333, 0.1232], ["N", 1.0, 0.3333, 0.1232], ["Ga", 0.1667, 0.6667, 0.1646], ["Ga", 0.3333, 1.0, 0.1646], ["Ga", 0.1667, 0.1667, 0.1646], ["Ga", 0.3333, 0.5, 0.1646], ["Ga", 0.5, 0.8333, 0.1646], ["Ga", 0.5, 0.3333, 0.1646], ["Ga", 0.6667, 0.6667, 0.1646], ["Ga", 0.8333, 1.0, 0.1646], ["Ga", 0.6667, 0.1667, 0.1646], ["Ga", 0.8333, 0.5, 0.1646], ["Ga", 0.0, 0.8333, 0.1646], ["Ga", 1.0, 0.3333, 0.1646], ["N", 0.0, 0.5, 0.1781], ["N", 0.1667, 0.8333, 0.1781], ["N", 0.0, 0.0, 0.1781], ["N", 0.1667, 0.3333, 0.1781], ["N", 0.3333, 0.6667, 0.1781], ["N", 0.3333, 0.1667, 0.1781], ["N", 0.5, 0.5, 0.1781], ["N", 0.6667, 0.8333, 0.1781], ["N", 0.5, 0.0, 0.1781], ["N", 0.6667, 0.3333, 0.1781], ["N", 0.8333, 0.6667, 0.1781], ["N", 0.8333, 0.1667, 0.1781], ["Ga", 0.0, 0.5, 0.2194], ["Ga", 0.1667, 0.8333, 0.2194], ["Ga", 0.0, 0.0, 0.2194], ["Ga", 0.1667, 0.3333, 0.2194], ["Ga", 0.3333, 0.6667, 0.2194], ["Ga", 0.3333, 0.1667, 0.2194], ["Ga", 0.5, 0.5, 0.2194], ["Ga", 0.6667, 0.8333, 0.2194], ["Ga", 0.5, 0.0, 0.2194], ["Ga", 0.6667, 0.3333, 0.2194], ["Ga", 0.8333, 0.6667, 0.2194], ["Ga", 0.8333, 0.1667, 0.2194], ["N", 0.1667, 0.6667, 0.2329], ["N", 0.3333, 1.0, 0.2329], ["N", 0.1667, 0.1667, 0.2329], ["N", 0.3333, 0.5, 0.2329], ["N", 0.5, 0.8333, 0.2329], ["N", 0.5, 0.3333, 0.2329], ["N", 0.6667, 0.6667, 0.2329], ["N", 0.8333, 1.0, 0.2329], ["N", 0.6667, 0.1667, 0.2329], ["N", 0.8333, 0.5, 0.2329], ["N", 0.0, 0.8333, 0.2329], ["N", 1.0, 0.3333, 0.2329], ["H", 0.3333, 1.0, 0.2545], ["H", 0.1667, 0.1667, 0.2545], ["H", 0.3333, 0.5, 0.2545], ["H", 0.5, 0.8333, 0.2545], ["H", 0.6667, 0.6667, 0.2545], ["H", 0.6667, 0.1667, 0.2545], ["H", 0.8333, 0.5, 0.2545], ["H", 0.0, 0.8333, 0.2545], ["H", 1.0, 0.3333, 0.2545], ["Si", 0.8427, 0.9824, 0.8811], ["Al", 0.3681, 0.3767, 0.7764], ["O", 0.3804, 0.3985, 0.8135], ["Si", 0.4268, 0.1437, 0.7616], ["N", 0.1855, 0.526, 0.6771], ["N", 0.479, 0.9628, 0.6311], ["Al", 0.6296, 0.9495, 0.6459], ["Si", 0.5043, 0.1939, 0.6958], ["O", 0.1366, 0.3196, 0.7249], ["O", 0.3715, 0.5747, 0.9104], ["N", 0.0308, 0.6575, 0.7797], ["O", 0.4756, 0.2009, 0.7291], ["O", 0.9126, 0.4248, 0.6869], ["Si", 0.8039, 0.3266, 0.713], ["Si", 0.8986, 0.3717, 0.9064], ["O", 0.9793, 0.4973, 0.9638], ["Si", 0.366, 0.0109, 0.6445], ["Si", 0.4487, 0.5048, 0.9266], ["N", 0.6865, 0.3455, 0.9605], ["O", 0.2571, 0.6945, 0.8748], ["O", 0.0303, 0.8757, 0.6778], ["Al", 0.6799, 0.6438, 0.8794], ["Si", 0.7416, 0.7693, 0.6483], ["O", 0.8605, 0.2274, 0.7273], ["N", 0.5066, 0.5479, 0.9605], ["O", 0.3019, 0.4757, 0.7626], ["O", 0.5653, 0.197, 0.7807], ["O", 0.3192, 0.1823, 0.8675], ["O", 0.0137, 0.0081, 0.9608], ["O", 0.8566, 0.3846, 0.785], ["O", 0.3073, 0.6077, 0.6328], ["N", 0.075, 0.4492, 0.9143], ["O", 0.6794, 0.6304, 0.6666], ["N", 0.3867, 0.1621, 0.6305], ["Al", 0.6892, 0.2579, 0.8076], ["O", 0.5117, 0.1832, 0.915], ["Al", 0.7784, 0.289, 0.6572], ["O", 0.1784, 0.0078, 0.722], ["N", 0.2829, 0.1827, 0.7687], ["N", 0.7191, 0.0277, 0.8696], ["Si", 0.0907, 0.8515, 0.7074], ["N", 0.5505, 0.4489, 0.767], ["Si", 0.3574, 0.8655, 0.6969], ["O", 0.1339, 0.3345, 0.6313], ["Si", 0.3855, 0.4794, 0.8415], ["O", 0.8467, 0.1163, 0.9642], ["N", 0.3239, 0.7165, 0.7871], ["Si", 0.1691, 0.0153, 0.9492], ["Si", 0.5548, 0.51, 0.6853], ["O", 0.2539, 0.6304, 0.9604], ["O", 0.3392, 0.977, 0.764], ["N", 0.07, 0.5054, 0.74], ["N", 0.0325, 0.0377, 0.633], ["O", 0.1511, 0.8709, 0.9614], ["Si", 0.8571, 0.1859, 0.8575], ["O", 0.9695, 0.7628, 0.7297], ["O", 0.2466, 0.4004, 0.8619], ["Al", 0.9245, 0.0888, 0.6535], ["Al", 0.3595, 0.8379, 0.7587], ["Al", 0.1596, 0.2052, 0.857], ["O", 0.8611, 0.4946, 0.9166], ["O", 0.1835, 0.765, 0.8275], ["Al", 0.5515, 0.9573, 0.8533], ["O", 0.1328, 0.3577, 0.963], ["N", 0.9794, 0.1381, 0.8682], ["Si", 0.8322, 0.4898, 0.9499], ["Si", 0.9828, 0.1893, 0.7182], ["O", 0.3883, 0.3505, 0.9155], ["Si", 0.5106, 0.3211, 0.6422], ["Al", 0.97, 0.7733, 0.7669], ["Si", 0.4088, 0.1309, 0.846], ["O", 0.821, 0.6301, 0.9608], ["N", 0.8737, 0.7609, 0.6308], ["N", 0.3909, 0.0247, 0.6811], ["Al", 0.0855, 0.5635, 0.7021], ["N", 0.1799, 0.7637, 0.7006], ["Si", 0.3539, 0.6264, 0.6682], ["O", 0.2954, 0.1514, 0.964], ["Al", 0.3604, 0.1875, 0.9071], ["Si", 0.6236, 0.1976, 0.9386], ["Si", 0.1904, 0.08, 0.8003], ["Si", 0.1573, 0.6599, 0.802], ["Si", 0.9423, 0.5082, 0.7597], ["O", 0.9757, 0.1657, 0.6853], ["N", 0.6703, 0.2263, 0.6906], ["O", 0.5033, 0.4497, 0.6281], ["O", 0.5525, 0.0599, 0.959], ["Si", 0.0336, 0.8934, 0.6441], ["O", 0.4063, 0.6315, 0.8353], ["O", 0.0058, 0.4827, 0.6315], ["N", 0.835, 0.226, 0.823], ["N", 0.5796, 0.2764, 0.8384], ["Si", 0.1371, 0.4712, 0.6438], ["O", 0.53, 0.5029, 0.8586], ["O", 0.4312, 0.7939, 0.6754], ["Al", 0.6843, 0.666, 0.9495], ["O", 0.3152, 0.0737, 0.8171], ["O", 0.5739, 0.6923, 0.7926], ["Si", 0.1245, 0.4859, 0.9487], ["N", 0.8199, 0.8224, 0.8723], ["O", 0.0429, 0.3071, 0.778], ["O", 0.8852, 0.3309, 0.8734], ["O", 0.693, 0.5443, 0.8154], ["O", 0.1935, 0.0474, 0.9163], ["O", 0.9903, 0.0714, 0.738], ["O", 0.1847, 0.8907, 0.6329], ["O", 0.6256, 0.5468, 0.7158], ["Si", 0.2378, 0.8156, 0.8599], ["O", 0.0896, 0.4977, 0.8144], ["Si", 0.1225, 0.0562, 0.7493], ["Si", 0.6825, 0.5097, 0.7435], ["O", 0.1044, 0.8243, 0.8721], ["N", 0.0657, 0.9526, 0.779], ["Si", 0.1449, 0.4119, 0.7522], ["N", 0.7955, 0.1409, 0.6374], ["N", 0.3985, 0.978, 0.8592], ["O", 0.7694, 0.915, 0.6649], ["O", 0.6236, 0.7893, 0.6278], ["O", 0.7727, 0.2336, 0.9223], ["N", 0.7822, 0.5629, 0.8665], ["Si", 0.9659, 0.3456, 0.8028], ["Al", 0.9284, 0.741, 0.8676], ["Al", 0.2274, 0.5372, 0.89], ["N", 0.7973, 0.4492, 0.7368], ["O", 0.6711, 0.3354, 0.6336], ["O", 0.6226, 0.6153, 0.9143], ["O", 0.5474, 0.8883, 0.8203], ["N", 0.5024, 0.3362, 0.6779], ["O", 0.4358, 0.5535, 0.6808], ["Si", 0.8642, 0.9988, 0.949], ["O", 0.4347, 0.8672, 0.726], ["O", 0.8533, 0.9859, 0.916], ["Si", 0.6373, 0.5892, 0.7884], ["Si", 0.462, 0.7333, 0.8075], ["Si", 0.6522, 0.4544, 0.8452], ["O", 0.1342, 0.1515, 0.8218], ["O", 0.7431, 0.8402, 0.962], ["O", 0.7763, 0.6585, 0.7658]]}, "definitions": "The barrier for holes is the channel's valence edge less the insulator's, and that for electrons is the insulator's conduction edge less the channel's. By our own rule, the glass's valence edge passes over one filled level for every 20 anions, which in oxides usually puts it 0.2 to 0.7 eV under the highest, and with nitrogen can put it further. Its conduction edge passes over up to as many empty levels that are spread over fewer than ten atoms.", "run_times": ["r²SCAN and HSE06 on the channel's crystal (4 atoms): 11 s on 16 vCPUs (Intel Xeon).", "melt, quench and vibrations of the glass with PET-MAD, 6 runs (123 atoms): 1,750 to 4,519 s each on 4 vCPUs (AMD EPYC, Intel Xeon).", "r²SCAN relaxation of the glass in the DFT code, 6 runs (123 atoms): 92 to 178 s each on 16 vCPUs (AMD EPYC, Intel Xeon).", "levels of the glass in the DFT code, once with HSE06 and twice with dielectric-dependent PBE0, 6 runs (123 atoms): 161 to 270 s each on 16 vCPUs (AMD EPYC, Intel Xeon).", "melt and quench of the insulator on the channel with PET-MAD, 10 runs (306 atoms): 695 to 3,487 s each on 16 vCPUs (AMD EPYC, Intel Xeon).", "r²SCAN relaxation of the stack in the DFT code, 10 runs (396 atoms): 318 to 1,191 s each on 16 vCPUs (AMD EPYC, Intel Xeon)."]}